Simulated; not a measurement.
{"formula": "CsDySnI6", "space_group": "P312", "property": "refractive index and optical absorption", "method": {"name": "r²SCAN+rVV10 by independent particles, moved to HSE06's gap, without excitons, local fields, phonons or spin–orbit coupling", "program": "our DFT code", "known_error": "We have no test with 4f electrons held in the core, and in our tests on 54 other crystals with direct gaps over 1.2 eV, it missed the refractive index measured below the gap by 3% on average."}, "notes": ["If p, d or f levels of I form a band edge, spin–orbit coupling mixes them, which can shrink the spread between polarisations. The 4f electrons of Dy are held in the core, so every transition from or to them is missing, and the real crystal can absorb light below these onsets.", "The onsets share the error of HSE06's gap. In our tests on six semiconductors with 4f electrons in the core, HSE06's gap was narrower than the measured one, mostly an edge of absorption, by 0.35 eV on average and by up to 0.6.", "Coordinates of k are in the reciprocal axes of the conventional cell.", "The remaining notes are on the crystal's structure and ground state.", "Dy is calculated as trivalent, with its 4f electrons held in the core, so their moment and levels are left out. Its PAW file is pslibrary's, regenerated with an added f projector that was set by agreement with VASP.", "The gap in r²SCAN+rVV10 is usually too narrow, but the 4f levels that are left out, above all Pr's and Tb's, can really lie inside a wide gap, and make the real one narrower still.", "With spin–orbit coupling a gap in r²SCAN+rVV10 is usually too narrow, so it needn't be nearer the real one than the gap without.", "The ground state's values with spin–orbit coupling are our DFT code's without it, plus the changes that VASP finds in r²SCAN, since our DFT code can't add it with our PAW files that hold 4f electrons in the core."], "caution": "Some of these results are doubtful; see the notes after them.", "values": {"refractive_index_at_long_wavelengths": 2.06, "electronic_permittivity": 4.26, "refractive_index_at_589_nm": 2.19, "refractive_index_at_589_nm_by_polarisation": {"across c": 2.22, "along c": 2.13}, "birefringence_at_long_wavelengths": 0.061, "birefringence_at_589_nm": 0.098, "abbe_number": 10, "onset_of_direct_absorption_at_1_per_μm_eV": 3.46, "onset_above_band_gap_eV": 0.0, "onset_of_direct_absorption_at_10_per_μm_eV": 3.54, "direct_absorption_at_589_nm_per_μm": 0, "efficiency_of_an_ideal_solar_cell_0.5_μm_thick_by_direct_absorption_percent": 1.4}, "structure": {"cell": {"a": 8.061, "c": 7.872}, "sites": [["Cs", "1a", 0, 0, 0], ["Dy", "1d", "1/3", "2/3", 0.5], ["Sn", "1f", "2/3", "1/3", 0.5], ["I", "6l", 0.0128, 0.3882, 0.2713]], "relaxed_in": "r²SCAN+rVV10", "starting_structure": "a calculated one from the Alexandria database"}, "ground_state": {"method": "r²SCAN+rVV10", "program": "our DFT code", "energy_above_hull_meV_per_atom": 45, "magnetic_order_without_4f_moments": "none"}, "notes_on_the_results": {"notes": ["Every transition is moved up by 0.45 eV, which makes the least direct gap 3.46 eV, as in HSE06. That is also its band gap, to within 0.02 eV.", "The transition across r²SCAN+rVV10's least direct gap, at a point near k = (0.65, −0.32, 0.3), is allowed: its Kane energy 2|p|²/m is 2.02 eV, as a mean over polarisations (3.0 across c and 0.00 along c).", "Some polarisation reaches 1 per μm at 3.46 eV, and at 3.74 eV all of them do, a spread of 0.28 eV. By axis, it is first reached at 3.46 eV across c and 3.74 eV along c.", "Up to 10 eV, the mean ε₂, smoothed by 0.1 eV, has peaks of 6.2 at 3.8 eV, 6.3 at 5.2 eV, 4.5 at 6.5 eV and 3.8 at 7.5 eV.", "Spin–orbit coupling, which is left out, narrows the least direct gap by an estimated 0.26 eV, and may move the onsets by as much.", "The remaining notes are on the crystal's structure and ground state.", "The ground state's band edges weren't searched for again with spin–orbit coupling, so its gap with that may be too wide."]}, "run_times": {"this_property": ["Our DFT code, HSE06 single point with band energies (9 atoms, 3×3×3 k-mesh, bands at 5 k-points): 2.5 min on 16 vCPUs (Intel Xeon).", "Our DFT code, r²SCAN+rVV10 single point with independent-particle optics (9 atoms, 4×4×4 k-mesh, 145 bands, k·p interpolation between the k-points): 45 s on 4 vCPUs (AMD EPYC).", "Our DFT code, r²SCAN+rVV10 single point with independent-particle optics (9 atoms, 4×4×4 k-mesh, 1 k-point for the optics, 32 empty bands): 28 s on 4 vCPUs (AMD EPYC).", "Together these used 45 vCPU-minutes."]}}